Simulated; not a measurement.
{"title": "A matched pair for the selective deposition of HfO₂: Hf(NMe₂)₄, with OctPO₃H₂ as the inhibitor, on Cu(111) and on SiO₂", "precursor": "Hf(NMe₂)₄ [tetrakis(dimethylamido)hafnium]", "inhibitor": "OctPO₃H₂ [octylphosphonic acid]", "co-reactant": "H₂O [water]", "series": ["Selective deposition: Hf(NMe₂)₄ [tetrakis(dimethylamido)hafnium], after each inhibitor, on two surfaces. The first is bare Cu(111), and the second is amorphous SiO₂ with 4.1 OH per nm²"], "method": "Plane-wave PAW DFT, on periodic slabs. Learned potentials quenched any glass and proposed the poses and paths, and r²SCAN+rVV10 refined the lowest, so it gives the structures, bond lengths and charges. The other functionals' energies are single points on those structures, with hybrids only where the slab has a gap. A lower pose or path may exist, and only a few sorts of first reaction were searched. On a layer those were up to three sorts at what is left of the surface, and one attack on the inhibitor.", "known_errors": "Such calculations failed our test of whether they predict a measured selectivity. A kinetic rule, which we fixed beforehand, turned their energies into a call of growth on one surface, on the other, or with no selectivity. It was right for 22 of 50 published cases (44%), where always saying “no selectivity” is right for 25. Of the 25 selective cases it got 6 and had 3 backwards, and it called 9 of the other 25 selective. Where all the functionals agreed it was right for 19 of 38. On 24 further cases it got 11, as does that same guess. This tests the slabs, the energies and that rule together, and says nothing of any one energy's accuracy. The simpler comparisons of rates that are given here weren't tested themselves, and neither they nor the methods' agreement should be read as a forecast of whether or where a film grows. Each surface is one small, ideal patch, which is taken to stay as it is. A rate is that of the most reactive site that was found, however scarce, so a face with few such sites can seem as reactive as one with many. Steps, grain boundaries, dirt, later reactions, the precursor's decomposition in the gas and the growth of nuclei are left out, so a ratio of first steps' rates isn't a film's selectivity. This method's transition states missed our check against measurements: r²SCAN+rVV10 put 18 of 19, mostly of small molecules on silicon and metals, lower against the gas than experiments do, and was off by 0.38 eV on average (76% of their mean size, or 3.7 decades in a rate at 250 °C), and rev-vdW-DF2 by 0.30 eV (59%). A second check judged r²SCAN+rVV10's mean errors by pass marks that we fixed beforehand. Its measurements are mostly of small molecules, and its desorptions mostly of weakly bound ones, near 200 K. The 55 free-energy barriers to desorption from metals were 22% off, mostly too high, which passes, but is no better than guessing one value for all (rev-vdW-DF2 was 30% off, mostly too low, and misses). Without Au and Ag r²SCAN+rVV10's error is 32%, which would miss. The 31 on bare oxides and graphite were 18% off, which passes (rev-vdW-DF2 was 29% off, and misses). The 20 prefactors of desorption were 1.5 decades off, mostly too high, which only just passes, but is no better than guessing one value for all. The 16 free-energy barriers to a first reaction on metals were 26% off, mostly too low, which misses (rev-vdW-DF2 was 26% off, mostly too low, and misses). The 14 free-energy barriers to a layer's decomposition on metals were 51% off, mostly too high, which misses, and is no better than guessing one value for all (rev-vdW-DF2 was 50% off, and misses). The worst was four times too high, in a perfect layer that left its fragments no free site, and 3 more layers gave no value. The 10 chances that a precursor reacts at a collision were 4.2 decades off, too high in 8, which misses, and is no better than guessing one value for all (rev-vdW-DF2 was 4.0 decades off, too high in 8, and misses). About half of those references are our estimates from the dose that saturates a face, whereas the calculation is for its best site. The 12 chances that H₂ or CH₄ reacts at a collision with a metal were 1.6 decades off, too high in 12, which passes (rev-vdW-DF2 was 1.0 decades off, too high in 10, and passes). The 43 full layers' densities were 27% off, which misses. On metals the outcome was right for 42 of 43 molecules that react on heating, and 18 of 27 that leave whole, which misses. Another 5 of its slowest cases hadn't ended. No rate was checked for a precursor of Mo, Ru or Hf, on a native oxide, or for any precursor on a layer. The SiO₂ slab isn't in its lowest form. The values here count from the slab as it was prepared, unless they say otherwise.", "definitions": "Energies are electronic ones, in eV, with no zero-point term. A binding energy, a top and a reaction energy count from the surface and the molecule apart, and are negative where they lie lower. A reaction's top is its highest saddle, or what stands in for one, and its products may lie higher still. Its barrier is that top above the whole molecule's bound state, as it's given. No barrier was searched between that state and the gas or a path's start, so the desorption barrier is taken as the binding's size. A reaction's values are those of the site where its path was followed, and its product may lie lower at another. A table of the fastest reaction's rates takes each method's own fastest at each temperature. But on a layer each reaction's way in from the gas was followed too, and gives the top where it's the harder step. A layer's loss counts from the intact layer, with any co-reactant apart. It's that of one of the better-held molecules, so a weaker one may go sooner, and the last ones later. A method that has no value for it is given r²SCAN+rVV10's in the fates. Those and the uptakes are a freshly dosed layer's, before any co-reactant. A star marks what is bound to the surface, and ·H a molecule or ligand that has taken up a hydrogen.", "rates": {"about": "Rates are by transition-state theory, from each named method's energies on r²SCAN+rVV10's structures, with a value for each temperature. The spread is the range of the methods' logarithms. rev-vdW-DF2 and optB88-vdW are close kin, so their agreement shows little. Gases are ideal, with their translation, rigid rotation, symmetry number and spin. Calculated vibrations are r²SCAN+rVV10's harmonic ones, of the whole molecule and of the surface's light atoms that it engages. A small imaginary one counts as real, and any under 50 cm⁻¹ is raised to that. Estimated vibrations come from a rule of ours, which turns a gas's rigid motions into soft vibrations and is fitted to calculated ones, so their prefactors are only typical ones. On 919 calculated states, most of them outside that fit, it misses the free energy's thermal part by 12% on average (about 13-fold in a rate at 280 °C), and by far more with bulky ligands, so it's shifted to match a like calculated state where there is one. For a bulky precursor that is bonded or reacting on an insulator's layer, that shift instead comes from fits of ours to how tightly its structure is held, made on about 4,000 calculated states. With each face left out in turn, they miss those states' thermal part by 5% on average (about threefold in a rate at 250 °C). They're less sure in the most crowded states, and at a top that is no saddle. On a conductor's layer the same fits are used, and are less sure, since they were made on insulators. They're corrected there by half of their mean miss on the clean face, for that precursor or else for others. Every site is taken to cover 0.2 nm², to match the calculated one, to ignore its neighbours and to trap each molecule that strikes it while it's empty. Desorption follows from that by detailed balance. “At once” marks a constant over kT/h, about 10¹³ s⁻¹, where this theory fails and no spread is given. A reaction's rate is how fast an unreacted site is converted for good, if that were its only reaction. A product can fall back until its by-product leaves, or until a further step uses it up, which is assumed to take a second. Only the time that a site spends unreacted is counted, so a rate can exceed that step's. A layer's group that leaves as a molecule counts as lost only once it's in the gas. An H atom that splits off an arriving molecule on a metal is assumed not to return. The rate includes the wait for a molecule, so it can't exceed the collisions, and methods that all reach that limit may still differ on the barrier. Tunnelling, other conformers and a weakly bound molecule's free gliding are left out, so the spread isn't the whole error. These are single steps on an ideal face, and not rates of growth.", "celsius": [150, 250, 350], "pressures_Pa": {"precursor": 10, "inhibitor": 100, "co-reactant": 100}}, "surfaces": {"Cu(111)": {"is": "bare Cu(111)", "work_function_eV": {"r²SCAN+rVV10": 4.94}}, "SiO₂": {"is": "amorphous SiO₂ with 4.1 OH per nm²", "note": "This is one patch of 1.5 nm² of one glass, whose sites differ from each other and from other patches'. It has strained small rings, and hollows about 5 Å deep.", "slab's_band_edges_from_the_vacuum_eV": {"r²SCAN+rVV10": {"highest_filled": -8.15, "lowest_empty": -1.93}, "HSE06-D3(BJ)": {"highest_filled": -9.09, "lowest_empty": -1.75}}}}, "precursor_on_the_clean_surfaces": {"Cu(111)": "It isn't given here.", "SiO₂": "It isn't given here."}, "inhibitor_on_the_clean_surfaces": {"Cu(111)": {"cell": "1.48 nm², 108 atoms before the gas, 3×3 k-points and 540 eV", "doubts": ["Some of these results are doubtful; see the notes after them."], "whole_molecule": {"held_by": "1 bond between its O and the face's Cu", "shortest_distances_Å": {"its O to the face's Cu": 2.02}, "bader_charge_of_the_bound_molecule_e": -0.09, "binding_energy_eV": {"r²SCAN+rVV10": -1.86, "rev-vdW-DF2": -1.43, "optB88-vdW": -1.69, "spread": "0.43 eV (23%)"}, "vibrations": "calculated", "desorption": {"log10_prefactor_per_second_at_250_C": 20.1, "log10_rate_constant_per_second": {"r²SCAN+rVV10": [-1.8, 5.3], "rev-vdW-DF2": [3.3, 6.6, 8.7], "optB88-vdW": [0.3, 4.1, 6.7]}}}, "fastest_reaction_by_r²SCAN+rVV10_at_250_C": {"equation": "OctPO₃H₂ → C₈H₁₈O₃P* + H*, by O–H scission", "doubts": ["Some of these results are doubtful; see the notes after them."], "sort": "scission of its O–H bond", "lengths_at_its_top_Å": {"O–H, parting": 1.39}, "bader_charge_of_the_gas's_atoms_at_its_end_e": -1.04, "reaction_energy_eV": {"r²SCAN+rVV10": -2.29, "rev-vdW-DF2": -1.55, "optB88-vdW": -1.79, "spread": "0.74 eV (32%)"}, "vibrations": "calculated", "log10_prefactor_per_second_at_250_C": 13.4, "notes_on_the_results": {"doubts": ["By r²SCAN+rVV10 at 250 °C its H could return within a second, so its rate holds only if that H is carried off.", "On its path the molecule comes near its periodic image, so the values include that contact.", "Its reaction energy is that of a lower form of the product, to which no way was calculated."]}}, "other_reactions": [{"equation": "OctPO₃H₂ → C₈H₁₈O₃P* + H*, by C–H scission", "doubts": ["Some of these results are doubtful; see the notes after them."], "r²SCAN+rVV10": {"reaction_energy_eV": -1.01}, "notes_on_the_results": {"doubts": ["On its path the molecule comes near its periodic image, so the values include that contact."]}}], "notes_on_the_results": {"doubts": ["The bound molecule comes within 2.1 Å of its periodic image, so its energy includes that contact."]}}, "SiO₂": {"cell": "2.90 nm², 202 atoms before the gas, 1×1 k-points and 540 eV", "whole_molecule": {"held_by": "2 hydrogen bonds between its O and the face's H and 2 hydrogen bonds between its H and the face's O", "shortest_distances_Å": {"its O to the face's H": 1.68, "its H to the face's O": 1.87}, "bader_charge_of_the_bound_molecule_e": 0.05, "binding_energy_eV": {"r²SCAN+rVV10": -1.79, "rev-vdW-DF2": -1.69, "optB88-vdW": -2.03, "HSE06-D3(BJ)": -1.92, "ωB97M-V": -1.79, "spread": "0.34 eV (19%)"}, "vibrations": "calculated", "desorption": {"log10_prefactor_per_second_at_250_C": 21.3, "log10_rate_constant_per_second": {"r²SCAN+rVV10": [0.9, 4.8, 7.4], "rev-vdW-DF2": [2.1, 5.8, 8.3], "optB88-vdW": [-1.9, 2.5, 5.5], "HSE06-D3(BJ)": [-0.6, 3.6, 6.4], "ωB97M-V": [1.0, 4.9, 7.5], "spread": [4.0, 3.3, 2.8]}}}, "fastest_reaction_by_r²SCAN+rVV10_at_250_C": {"equation": "OH* + OctPO₃H₂ → C₈H₁₈O₃P* + H₂O", "sort": "condensation of its O–H with the face's O–H group", "lengths_at_its_top_Å": {"O–H, parting": 1.23, "Si–O, parting": 1.77, "H–O, forming": 1.17, "Si–O, forming": 1.81}, "reaction_energy_with_the_by_product_in_the_gas_eV": {"r²SCAN+rVV10": -1.22, "rev-vdW-DF2": -1.11, "optB88-vdW": -1.35, "HSE06-D3(BJ)": -1.31, "ωB97M-V": -1.23, "spread": "0.24 eV (20%)"}, "desorption_barrier_of_the_by_product_eV": {"r²SCAN+rVV10": 0.29, "rev-vdW-DF2": 0.12, "optB88-vdW": 0.2, "HSE06-D3(BJ)": 0.09, "ωB97M-V": 0.27, "spread": "0.20 eV (69%)"}, "vibrations": "calculated and estimated", "log10_prefactor_per_second_at_250_C": 11.8}, "other_reactions": [{"equation": "OctPO₃H₂ → C₈H₁₈O₃P* + H*, by O–H scission, opening one of the face's Si–O bonds", "r²SCAN+rVV10": {"reaction_energy_eV": -1.97}, "notes_on_the_results": {"doubts": ["At 250 °C its product mostly falls back.", "A path with a saddle 0.17 eV lower was passed over, for its poorer product or its other stages."]}}]}}, "inhibitor_layers": {"Cu(111)": {"form": "a layer of PC₈H₁₈O₃ from OctPO₃H₂, held by O–Cu bonds (OctPO₃H₂ → PC₈H₁₈O₃* + ½ H₂)", "molecules_in_the_cell": 8, "molecules_per_nm2": 5.4, "height_Å": 13.2, "bonds_to_the_face": {"O–Cu": {"for_each_molecule": 2.2, "mean_Å": 2.08}}, "share_of_the_face_hidden_from_above": 1.0, "widest_opening_from_above_Å": 0.0, "widest_opening_with_one_missing_Å": 0.4, "energy_of_adding_the_first_eV": {"r²SCAN+rVV10": -1.92, "rev-vdW-DF2": -1.31, "optB88-vdW": -1.59, "spread": "0.61 eV (32%)"}, "loss_by_heat": {"equation": "2 PC₈H₁₈O₃* → PC₈H₁₈O₂* + PC₈H₁₇O₃* + HO*", "doubts": ["An acid's layer on a metal may also decompose by C–H scission, which wasn't searched, and so may go far sooner than this.", "Some of these results are doubtful; see the notes after them."], "reaction_energy_eV": {"r²SCAN+rVV10": 2.03, "rev-vdW-DF2": 2.17, "optB88-vdW": 2.22, "spread": "0.19 eV (9%)"}, "vibrations": "calculated and estimated", "log10_rate_of_crossing_its_top_per_molecule_per_second": {"r²SCAN+rVV10": [-17.4, -11.5, -7.5], "rev-vdW-DF2": [-17.2, -11.3, -7.4], "optB88-vdW": [-18.2, -12.2, -8.1], "spread": [1.0, 0.9, 0.7]}, "notes_on_the_results": {"doubts": ["By r²SCAN+rVV10 at 250 °C its product mostly falls back, so its rate of crossing is an upper limit on its decomposing by this path.", "In 2 PC₈H₁₈O₃* → PC₈H₁₈O₂* + PC₈H₁₇O₃* + HO* nothing was followed to the gas. Its products lie where the path ended, which may be far above their lowest places. So the molecule may decompose nearly as fast as it crosses that top.", "A path with a saddle 1.36 eV lower was passed over, for its poorer product or its other stages.", "At the top of C₈H₁₈O₃P* → C₈H₁₇* + HO₃P* one of the face's Cu atoms is pulled 2.3 Å out of it. The top's energy includes that, so it isn't the reaction's on a flat face."]}}, "loss_by_H₂O": {"equation": "C₈H₁₈O₃P* + H₂O → OctPO₃H₂ + OH* (one of its paths)", "doubts": ["Some of these results are doubtful; see the notes after them."], "note": "In r²SCAN+rVV10 its top is crossed far faster than this, and the rate is set by the escape of what leaves.", "reaction_energy_with_the_by_product_adsorbed_eV": {"r²SCAN+rVV10": 0.4, "rev-vdW-DF2": 0.54, "optB88-vdW": 0.52, "spread": "0.14 eV (35%)"}, "reaction_energy_with_the_by_product_in_the_gas_eV": {"r²SCAN+rVV10": 1.74, "rev-vdW-DF2": 1.34, "optB88-vdW": 1.91, "spread": "0.57 eV (33%)"}, "vibrations": "estimated", "log10_rate_per_molecule_per_second": {"r²SCAN+rVV10": [-9.0, -5.0, -2.5], "rev-vdW-DF2": [-5.3, -3.9, -3.1], "optB88-vdW": [-11.1, -6.7, -3.8], "spread": [5.8, 2.8, 1.3]}, "notes_on_the_results": {"doubts": ["A stretch of its way has no located saddle, and a higher one may lie there.", "Its top has no imaginary vibration among the atoms that were moved, so it's very flat, or needs more of the face to move.", "This is of H₂O's binding. The face has rearranged under the bound molecule, in that 5 of its Cu–O bonds parted. The binding includes that, and no barrier to it was searched for.", "The layer is crowded, in that its weakest molecule gains 0.4 eV less than a lone one in r²SCAN+rVV10. Any one molecule's loss can relieve that, so a fast loss may only thin the layer."]}}}, "SiO₂": {"form": "a layer of PC₈H₁₈O₃ from OctPO₃H₂, held by O–Si bonds, in place of some of the face's OH (OctPO₃H₂ + OH* → PC₈H₁₈O₃* + H₂O)", "molecules_in_the_cell": 6, "molecules_per_nm2": 4.1, "height_Å": 9.7, "bonds_to_the_face": {"O–Si": {"for_each_molecule": 1.2, "mean_Å": 1.67}}, "share_of_the_face_hidden_from_above": 1.0, "widest_opening_from_above_Å": 0.2, "widest_opening_with_one_missing_Å": 0.7, "energy_of_adding_the_first_eV": {"r²SCAN+rVV10": -1.18, "rev-vdW-DF2": -1.12, "optB88-vdW": -1.49, "HSE06-D3(BJ)": -1.34, "ωB97M-V": -1.28, "spread": "0.37 eV (31%)"}, "loss_by_H₂O": {"equation": "C₈H₁₈O₃P* + H₂O → OctPO₃H₂ + OH*", "doubts": ["Some of these results are doubtful; see the notes after them."], "note": "In r²SCAN+rVV10 its top is crossed far faster than this, and the rate is set by the escape of what leaves.", "reaction_energy_with_the_by_product_adsorbed_eV": {"r²SCAN+rVV10": -0.43, "rev-vdW-DF2": -0.47, "optB88-vdW": -0.52, "HSE06-D3(BJ)": -0.36, "ωB97M-V": -0.44, "spread": "0.16 eV (37%)"}, "reaction_energy_with_the_by_product_in_the_gas_eV": {"r²SCAN+rVV10": 1.07, "rev-vdW-DF2": 0.78, "optB88-vdW": 1.18, "HSE06-D3(BJ)": 1.04, "ωB97M-V": 1.2, "spread": "0.42 eV (39%)"}, "vibrations": "calculated", "log10_rate_per_molecule_per_second": {"r²SCAN+rVV10": [-1.0, 1.6], "rev-vdW-DF2": [2.5, 4.0, 4.0], "optB88-vdW": [-2.2, 0.5], "HSE06-D3(BJ)": [-0.6, 1.8], "ωB97M-V": [-2.5, 0.3, 2.2]}, "notes_on_the_results": {"doubts": ["One of its bonds parts where no saddle was located, so its saddle is that of another stage.", "The layer is crowded, in that its weakest molecule gains 0.4 eV less than a lone one in r²SCAN+rVV10. Any one molecule's loss can relieve that, so a fast loss may only thin the layer."]}}}}, "precursor_on_a_full_layer": {"Cu(111)": {"cell": "1.48 nm², with 348 atoms in the slab and its layer, 2×2 k-points and a cutoff of 540 eV", "whole_molecule": {"held_by": "no bond or hydrogen bond, going by distances", "shortest_distances_Å": {"its Hf to an inhibitor's H": 3.3}, "height_of_its_Hf_above_the_undisturbed_layer's_highest_heavy_atom_Å": 3.9, "bader_charge_of_the_bound_molecule_e": 0.01, "binding_energy_eV": {"r²SCAN+rVV10": -0.55, "rev-vdW-DF2": -0.47, "optB88-vdW": -0.75, "spread": "0.28 eV (51%)"}, "vibrations": "estimated", "desorption": {"log10_rate_constant_per_second": {"r²SCAN+rVV10": ["at once", "at once", "at once"], "rev-vdW-DF2": ["at once", "at once", "at once"], "optB88-vdW": [11.5, 12.9, "at once"]}}}}, "SiO₂": {"cell": "1.45 nm², with 269 atoms in the slab and its layer, 1×1 k-points and a cutoff of 540 eV", "not_searched": ["The layer leaves no site for exchange of its NMe₂ with the face's O–H."], "whole_molecule": {"held_by": "no bond or hydrogen bond, going by distances", "shortest_distances_Å": {"its Hf to an inhibitor's H": 3.14}, "height_of_its_Hf_above_the_undisturbed_layer's_highest_heavy_atom_Å": 0.6, "bader_charge_of_the_bound_molecule_e": 0.02, "binding_energy_eV": {"r²SCAN+rVV10": -0.8, "rev-vdW-DF2": -0.67, "optB88-vdW": -1.1, "HSE06-D3(BJ)": -0.73, "ωB97M-V": -0.96, "spread": "0.43 eV (54%)"}, "vibrations": "estimated", "desorption": {"log10_prefactor_per_second_at_250_C": 19.1, "log10_rate_constant_per_second": {"r²SCAN+rVV10": [10.9, 12.5, "at once"], "rev-vdW-DF2": [12.4, "at once", "at once"], "optB88-vdW": [7.4, 9.6, 11.1], "HSE06-D3(BJ)": [11.7, "at once", "at once"], "ωB97M-V": [9.0, 11.0, 12.3], "spread": [5.0, null, null]}}}, "fastest_reaction_by_r²SCAN+rVV10_at_250_C": {"equation": "[C₈H₁₇O₃P]H* + Hf(NMe₂)₄ → [C₈H₁₇O₃P]Hf(NMe₂)₃* + HNMe₂, where the inhibitor's group is in square brackets", "doubts": ["Some of these results are doubtful; see the notes after them."], "sort": "an attack at the inhibitor's own O–H", "lengths_at_its_top_Å": {"O–H, parting": 1.86, "H–N, forming": 1.03, "Hf–O, forming": 2.9}, "reaction_energy_with_the_by_product_in_the_gas_eV": {"r²SCAN+rVV10": -0.53, "rev-vdW-DF2": -0.55, "optB88-vdW": -0.92, "HSE06-D3(BJ)": -0.52, "ωB97M-V": -0.74, "spread": "0.40 eV (75%)"}, "desorption_barrier_of_the_by_product_eV": "The products lie under 0.1 eV higher apart than where the path ended, which may be a strained state.", "vibrations": "estimated", "log10_prefactor_per_second_at_250_C": 6.9, "notes_on_the_results": {"doubts": ["Its product is a neutral HfPC₁₄H₃₆N₃O₃ with no bond to the face or the layer, which could desorb. That wasn't calculated, so its rate isn't that of anything's staying, and leaves out any escape before that product falls back.", "Other bonds changed too, or an inhibitor was pushed up, and the energies include that."]}}}}, "precursor_on_a_layer_with_one_molecule_missing": {"Cu(111)": {"cell": "1.48 nm², with 318 atoms in the slab and its layer, 2×2 k-points and a cutoff of 540 eV", "whole_molecule": {"held_by": "no bond or hydrogen bond, going by distances", "shortest_distances_Å": {"its H to an inhibitor's H": 2.26}, "height_of_its_Hf_above_the_undisturbed_layer's_highest_heavy_atom_Å": 3.6, "bader_charge_of_the_bound_molecule_e": 0.01, "binding_energy_eV": {"r²SCAN+rVV10": -0.53, "rev-vdW-DF2": -0.44, "optB88-vdW": -0.71, "spread": "0.27 eV (51%)"}, "vibrations": "estimated", "desorption": {"log10_rate_constant_per_second": {"r²SCAN+rVV10": ["at once", "at once", "at once"], "rev-vdW-DF2": ["at once", "at once", "at once"], "optB88-vdW": [12.0, "at once", "at once"]}}}, "notes_on_the_results": {"doubts": ["The search met a form of the layer that lies 0.40 eV below the one that it was given, and its energies count from that."]}}, "SiO₂": {"cell": "1.45 nm², with 241 atoms in the slab and its layer, 1×1 k-points and a cutoff of 540 eV", "whole_molecule": {"held_by": "no bond or hydrogen bond, going by distances", "shortest_distances_Å": {"its N to an inhibitor's H": 2.53}, "height_of_its_Hf_above_the_undisturbed_layer's_highest_heavy_atom_Å": 1.2, "bader_charge_of_the_bound_molecule_e": 0.02, "binding_energy_eV": {"rev-vdW-DF2": -0.72, "optB88-vdW": -1.11, "HSE06-D3(BJ)": -0.82, "ωB97M-V": -0.97}, "vibrations": "estimated", "desorption": {"log10_prefactor_per_second_at_250_C": 19.1, "log10_rate_constant_per_second": {"r²SCAN+rVV10": [10.3, 12.0, "at once"], "rev-vdW-DF2": [11.9, "at once", "at once"], "optB88-vdW": [7.2, 9.5, 11.0], "HSE06-D3(BJ)": [10.7, 12.3, "at once"], "ωB97M-V": [10.8, 12.1]}}}, "other_reactions": [{"equation": "O–H* + Hf(NMe₂)₄ → O–Hf(NMe₂)₃* + HNMe₂", "doubts": ["Some of these results are doubtful; see the notes after them."], "r²SCAN+rVV10": {"reaction_energy_with_the_by_product_in_the_gas_eV": -0.63}, "notes_on_the_results": {"doubts": ["Its saddle wasn't followed down to the reactants and the products.", "The search met a form of the layer that lies 0.26 eV below the one that it was given, and its energies count from that."]}}], "notes_on_the_results": {"doubts": ["The search met a form of the layer that lies 0.26 eV below the one that it was given, and its energies count from that."]}}}, "comparison": {"about": "These are calculated steps on ideal slabs, and no forecast of whether or where a film grows, even where the methods agree. A rule that we built on such steps called 22 of 50 published cases of selective deposition rightly (44%), where always saying “no selectivity” gets 25. What follows comes from the same states as the rates above. The precursor's uptake is how often an empty site gains it for at least a second. Where the bound molecule stays that long, every collision is assumed to count, less any that a calculated saddle before that state turns back. Otherwise it's the collisions times the chance of its likeliest reaction that leaves its central atom there. It has a range where a product can fall back or carry that atom off, or where the whole molecule, if it ignored its neighbours, would fill most sites but leaves within a second, as the further step that uses that state up takes a second or no time. Where r²SCAN+rVV10 has a by-product leave within that second, its calculated exit is the further step, and gives no range. By our own criterion the inhibitor stays where a lone molecule takes the layer's form within 100 s at 100 Pa, and then can't return to the gas within a second. A form that loses an H to a metal, or an acidic one to a bare metallic nitride's N or a metal's adsorbed O (whose hop to the metal is assumed), stays instead unless it's over 0.2 eV uphill in free energy, with that H adsorbed or gone as H₂ at 0.1 Pa, and always where we lack the H's energy. The layer is then taken to be complete, unless heat removes one of its molecules, or takes one over the top of a scission on a metal (other than a β hydrogen's), within a second, which may only thin it, and the precursor then has no rate. Nor has it where a form that wouldn't last crosses such a top, or loses one of two fragments other than H, sooner than it returns to the gas. Otherwise, where no form stays the surface is taken to be clean, though a few molecules may still break there, and where only another form does, whose layer wasn't calculated, the precursor has no rate. A layer is full by our own cut-off on what a further molecule gains, and a missing molecule's site is as it was before the inhibitor came. Further bonds, cross-links and reactions of a molecule's leftover ligands are left out, and only a few sorts of loss were searched. A form that has given off a by-product is assumed not to return, though on a hydroxylated oxide it might, by taking a neighbouring OH's proton.", "the_inhibitor's_fate": {"Cu(111)": {"note": "These leave out a possible way of decomposing, which wasn't searched.", "r²SCAN+rVV10": ["stays", "stays", "stays"], "rev-vdW-DF2": ["stays", "stays", "stays"], "optB88-vdW": ["stays", "stays", "stays"]}, "SiO₂": {"note": "These leave out its decomposition, which has no calculated rate.", "r²SCAN+rVV10": ["stays", "stays", "stays"], "rev-vdW-DF2": ["stays", "stays", "stays"], "optB88-vdW": ["stays", "stays", "stays"], "ωB97M-V": ["stays", "stays", "stays"]}}, "at_250_C": {"the inhibitor": "By r²SCAN+rVV10, on Cu(111) the inhibitor stays, and on SiO₂ it stays. On Cu(111) the layer may decompose far sooner than calculated, by a scission that wasn't searched. On SiO₂ H₂O removes a better-held molecule of the layer in very roughly 10^-2 s (C₈H₁₈O₃P* + H₂O → OctPO₃H₂ + OH*, +1.1 eV), which may only thin it, as it's crowded. What that leaves can differ from the calculated gap. On SiO₂ no rate is given for the layer's loss by heat."}}, "run_times": {"about": "Measured hours of all the calculations that this pair draws on, most of which other records share. A card is a GPU.", "programs": ["dft", "dft", "PET-MAD-S 1.6.0", "dft-python", "simple-dftd3 1.7"], "r²SCAN+rVV10": {"core_hours": 4280.92}, "rev-vdW-DF2": {"core_hours": 538.79}, "optB88-vdW": {"core_hours": 441.04}, "HSE06-D3(BJ)": {"core_hours": 161.22, "card_hours": 0.02}, "ωB97M-V": {"core_hours": 388.71, "card_hours": 0.04}, "searches, and other runs": {"core_hours": 1953.5, "card_hours": 0.3}}}